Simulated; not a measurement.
{"formula": "C10H6O4N4", "space_group": "Fmmm", "property": "orbital make-up of the electronic states", "method": {"name": "r²SCAN+rVV10, with Löwdin's projections of the states", "program": "our DFT code", "known_error": "In our tests on 61 crystals, our DFT code and VASP agreed within 0.05 eV on a centre and 1 point on a share nine times in ten, but another choice of orbitals often changes a share by 10 to 60% of itself, and typically moves a centre by 0.1 eV, or by 0.3 for an early metal's d and 0.7 for a metal's p."}, "notes": ["Our DFT code projects the states on free atoms' orbitals, made orthogonal by Löwdin's method, and our own script averages over energy, so counts and shares are approximate.", "A shell's centre is the mean energy of the middle 80% of its filled states, over all its element's atoms, and its marks are the means around their 10% and 90% points. Its count includes its share of the bonds, so a formally empty shell has one too.", "Energies are from the valence-band top, and states are counted down to −12 eV. A shell may have gaps between its marks, so its centre is a mean and needn't be a level. Weight in a distant band can pull a mark far out, and the centre too.", "The shares of the highest filled and the lowest empty state are means over any states that are degenerate with them. Those within 0.3 eV can differ, since a flatter band nearby can outweigh that state.", "The rest of the states lies in shells that aren't named, such as most elements' outer s, or in no orbital, as between the atoms.", "The remaining notes are on the crystal's structure and ground state.", "In a crystal of molecules, the gap in r²SCAN+rVV10 was typically 35 to 45% narrower than by G₀W₀ in our tests."], "caution": "Some of these results are doubtful; see the notes after them.", "structure": {"cell": {"a": 5.846, "b": 8.907, "c": 17.129}, "sites": [["C", "8h", 0, 0.1576, 0], ["C", "16m", 0, 0.0791, 0.07], ["C", "16m", 0, 0.1616, 0.144], ["H", "8h", 0, 0.2792, 0], ["H", "16m", 0, 0.1256, 0.2648], ["O", "16m", 0, 0.1985, 0.3521], ["N", "16m", 0, 0.077, 0.2088]], "relaxed_in": "r²SCAN+rVV10", "starting_structure": "a measured one from the Crystallography Open Database"}, "values": {"filled_shells": {"C 2p": {"electrons_per_atom": 2.3, "centre_eV": -5.75, "lower_mark_eV": -9.8, "upper_mark_eV": -1.9}, "H 1s": {"electrons_per_atom": 0.5, "centre_eV": -7.75, "lower_mark_eV": -10.4, "upper_mark_eV": -4.3}, "O 2p": {"electrons_per_atom": 4.7, "centre_eV": -3.62, "lower_mark_eV": -7.2, "upper_mark_eV": -1.1}, "N 2p": {"electrons_per_atom": 3.3, "centre_eV": -6.32, "lower_mark_eV": -10.5, "upper_mark_eV": -0.6}}, "shares_within_0.3_eV_of_the_valence_band_top_percent": {"N 2p": 56, "O 2p": 34, "C 2p": 9, "the rest": 1}, "shares_within_0.3_eV_of_the_conduction_band_bottom_percent": {"C 2p": 68, "N 2p": 19, "O 2p": 9, "the rest": 4}, "shares_of_the_highest_filled_state_percent": {"N 2p": 62, "O 2p": 31, "C 2p": 6, "the rest": 1}, "shares_of_the_lowest_empty_state_percent": {"C 2p": 69, "O 2p": 13, "N 2p": 13, "the rest": 5}}, "ground_state": {"method": "r²SCAN+rVV10", "program": "our DFT code", "energy_above_hull_meV_per_atom": 213, "magnetic_order": "none"}, "notes_on_the_results": {"notes": ["What a shell has below the lowest energy that is counted, as in the 2s bands of N, O and F, is left out, so its count can be short. That limit may run through a band here, so the marks and centres of H 1s and N 2p may depend on it.", "The remaining notes are on the crystal's structure and ground state.", "Its volume ends 6% smaller than in the measured structure from which it began. The calculation leaves out thermal and zero-point expansion."]}, "run_times": {"this_property": ["Our DFT code, r²SCAN+rVV10 single point with density of states (24 atoms, 6×6×6 k-mesh, 12×12×12 k-mesh for the density of states): 29 s on 16 vCPUs (AMD EPYC)."]}}